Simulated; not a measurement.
{"formula": "MgCdZn2S4", "space_group": "I-42m", "property": "large polarons", "method": {"name": "r²SCAN, by Fröhlich's model and Feynman's solution of it, from the band masses, the Born charges and the vibrations at Γ", "program": "dft", "known_error": "In our tests on six simple semiconductors and halides, the electrons' coupling lay within 20% of the value that follows from measurements in five (listed by Devreese, arXiv:cond-mat/0004497) and was half of it in CuCl (whose measured phonon we took from memory), and holes, edges of d or f bands and compounds of Pb, Bi or Po weren't tested."}, "notes": ["Masses are in electron masses, at the polar phonons' energy from each band edge, and α is the Fröhlich coupling. The model leaves out short-range forces, which can trap a carrier whatever its α.", "The remaining notes are on the crystal's structure and ground state.", "The gap in r²SCAN is typically 20 to 30% too narrow, by our tests."], "structure": {"cell": {"a": 5.55, "c": 11.262}, "sites": [["Mg", "2a", 0, 0, 0], ["Cd", "2b", 0, 0, 0.5], ["Zn", "4d", 0, 0.5, 0.25], ["S", "8i", 0.2425, 0.2425, 0.1347]], "relaxed_in": "r²SCAN", "starting_structure": "a calculated one from the Alexandria database"}, "values": {"electron_frohlich_coupling": 0.661, "electron_polaron_binding_meV": 28, "electron_polaron_mass_m_e": 0.25, "hole_frohlich_coupling": 1.45, "hole_polaron_binding_meV": 61, "hole_polaron_mass_m_e": 1.4, "mean_longitudinal_polar_phonon_meV": 42}, "ground_state": {"method": "r²SCAN", "program": "dft", "energy_above_hull_meV_per_atom": 25, "magnetic_order": "none"}, "notes_on_the_results": {"notes": ["ε∞ is 4.97 and ε₀ is 8.14, and 1/ε∞ − 1/ε₀, as a mean over directions, is 0.0781. The longitudinal polar modes that screen most lie between 38 and 49 meV.", "Electrons, at Γ: the conductivity mass is 0.22, and α uses ⟨√m⟩² = 0.22. Summed over the polar modes, α is 0.66, and with a mean phonon of 42 meV the length √(ħ/2mω) is 20.6 Å. The polaron is bound by 27.7 meV, and its mass is 0.25.", "Holes, at Γ: the conductivity mass is 1.0, and α uses ⟨√m⟩² = 1.0, over 3 bands. Summed over the polar modes, α is 1.45, and with a mean phonon of 42 meV the length √(ħ/2mω) is 9.4 Å. The polaron is bound by 61.2 meV, and its mass is 1.4. By direction and band, the masses run from about 0.25 to 5.0 or more, so one mass stands for them only roughly. The band is no ellipsoid, and by a rough estimate its warping could change the polaron's mass by a tenth to a fifth.", "Each band within 0.12 eV of an edge is calculated out to 0.4 Å⁻¹ from it, and interpolated smoothly between the calculated directions. The conductivity mass is from the carriers' mean squared speed in those bands, by Boltzmann's weights. Their kT is set to two fifths of the phonons' energy, so that a parabolic band's current would be carried at that energy.", "For the coupling and the range of masses, a band is taken as a parabola in each direction, which understates α and the polaron's mass where it flattens further out. Where it doesn't reach the phonons' energy, the parabola is fitted where it comes nearest to that, and is rough. In the coupling, a split-off band counts by its Boltzmann factor at 300 K, or is left out if it's over 0.04 eV away and flat in some direction. A polaron's mass is the conductivity mass times the factor that Feynman's whole solution gives for the ellipsoid that best fits its band."]}, "run_times": {"this_property": ["r²SCAN DFPT Γ-point phonons, permittivity and Born charges with their ground state (8 atoms, 5×5×5 k-mesh, further k-points of its own for the field's response): 40 s on 16 vCPUs (AMD EPYC).", "r²SCAN single point with band energies (8 atoms, 75 k-points, bands at 49 k-points): 12 s on 4 vCPUs (AMD EPYC).", "Together these used 11 vCPU-minutes."]}}